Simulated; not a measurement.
{"material": "amorphous BYO₃ on GaN", "family": "amorphous insulators on GaN and silicon carbide", "design": {"channel": "GaN", "host": "Y", "guest": "B", "share": 0.5, "nitrogen": 0}, "what": "one periodic stack of amorphous BYO₃ and GaN(0001), with two interfaces", "formula": "Ga120Y24B24H18N120O81", "method": "Quenched from the melt with the learned potential PET-MAD, and partly relaxed in r²SCAN with the channel's inner planes held. The barriers use this stack's line-up, HSE06 edges for the channel, and dielectric-dependent PBE0 edges for the vibrating glass. The channel is two mirrored halves, whose backs are capped with hydrogen and face each other across a gap.", "check_against_measurements": {"summary": "Barriers for holes were compared with 18 photoemission values from three groups, mostly of simple oxides on GaN. A change of insulator within one group's values was 0.63 eV off, against 1.03 eV for predicting no change, but among the metal oxides alone it was hardly better than predicting no change. Barriers for electrons failed the same check (1.6 eV off, no better than no change), and oxynitrides, the interface's own dipole and the other properties are unchecked.", "properties": {"barrier for holes": {"bar": "missed, with an error in a change of 0.63 eV, where 0.5 was allowed and predicting no change gives 1.03", "least_change_taken_as_resolved": "0.65 eV"}}, "failed": {"barrier for electrons": "an error in a change of 1.63 eV, against a bar of 0.50 and 1.60 for predicting no change"}}, "known_limit": "Against 12 measured cases on GaN and SiC, ten of this method's conduction edges were within about 0.8 eV, as often high as low. MgO's was about 3 eV too low, and that of an oxide of Al and Ti 1.5 eV too high. So a change in the barrier for electrons between insulators was no better than predicting none.", "caveats": ["By our own rule, a cell is partly crystallised if its cations' strongest Bragg peak is over half a perfect crystal's. Glassy ones have 0.15 to 0.4 of it, and some lie between.", "The hybrid's gaps of these glasses can miss those of real films by about 2 eV either way. Silica's is 9.9 eV against a measured 8.9 (Afanas'ev and Stesmans, 2000), and MgO's barriers on GaN are 2.3 eV for holes and 0.1 for electrons, against a measured 1.2 and 2.8 (Supardan and colleagues, 2019)."], "quench_ps": 13.8, "partly_crystallised": false, "strongest_bragg_peak_of_the_cations": 0.154, "barriers_ev": {"electrons": 2.454, "holes": 1.589}, "r2scan_gap_at_one_k_point_ev": 2.166, "largest_force_left_ev_angstrom": 0.089, "structure_from_learned_potential": {"lattice_angstrom": [[9.567, 5.524, 0.0], [-9.567, 5.524, 0.0], [0.0, 0.0, 46.391]], "sites_fractional": [["Ga", 0.0043, 0.5016, 0.6045], ["Ga", 0.1783, 0.8353, 0.6055], ["Ga", 0.9974, 0.9943, 0.6013], ["Ga", 0.165, 0.3253, 0.6045], ["Ga", 0.3336, 0.659, 0.6072], ["Ga", 0.3276, 0.161, 0.605], ["Ga", 0.4976, 0.5, 0.6016], ["Ga", 0.666, 0.8375, 0.6029], ["Ga", 0.498, 0.9979, 0.6057], ["Ga", 0.6631, 0.3316, 0.6052], ["Ga", 0.8379, 0.6706, 0.602], ["Ga", 0.838, 0.1742, 0.6065], ["N", 0.1721, 0.6664, 0.5916], ["N", 0.3367, 0.003, 0.5902], ["N", 0.1642, 0.1606, 0.5898], ["N", 0.3286, 0.4943, 0.5899], ["N", 0.4954, 0.8291, 0.5913], ["N", 0.4967, 0.3305, 0.591], ["N", 0.6691, 0.6698, 0.5908], ["N", 0.834, 0.0041, 0.5907], ["N", 0.6664, 0.1661, 0.5922], ["N", 0.8328, 0.4991, 0.5916], ["N", 0.0079, 0.8317, 0.5899], ["N", 0.0028, 0.3352, 0.5906], ["Ga", 0.1681, 0.6668, 0.5494], ["Ga", 0.3338, 0.0005, 0.5488], ["Ga", 0.1673, 0.1668, 0.5483], ["Ga", 0.3316, 0.4996, 0.5485], ["Ga", 0.498, 0.8324, 0.5492], ["Ga", 0.4993, 0.332, 0.5489], ["Ga", 0.667, 0.6674, 0.5483], ["Ga", 0.8334, 0.0015, 0.5486], ["Ga", 0.6665, 0.1661, 0.5497], ["Ga", 0.8334, 0.4991, 0.549], ["Ga", 0.0023, 0.8333, 0.5482], ["Ga", 0.0004, 0.3333, 0.549], ["N", 0.0, 0.5, 0.535], ["N", 0.1667, 0.8333, 0.535], ["N", 0.0, 0.0, 0.535], ["N", 0.1667, 0.3333, 0.535], ["N", 0.3333, 0.6667, 0.535], ["N", 0.3333, 0.1667, 0.535], ["N", 0.5, 0.5, 0.535], ["N", 0.6667, 0.8333, 0.535], ["N", 0.5, 0.0, 0.535], ["N", 0.6667, 0.3333, 0.535], ["N", 0.8333, 0.6667, 0.535], ["N", 0.8333, 0.1667, 0.535], ["Ga", 0.0, 0.5, 0.4928], ["Ga", 0.1667, 0.8333, 0.4928], ["Ga", 0.0, 0.0, 0.4928], ["Ga", 0.1667, 0.3333, 0.4928], ["Ga", 0.3333, 0.6667, 0.4928], ["Ga", 0.3333, 0.1667, 0.4928], ["Ga", 0.5, 0.5, 0.4928], ["Ga", 0.6667, 0.8333, 0.4928], ["Ga", 0.5, 0.0, 0.4928], ["Ga", 0.6667, 0.3333, 0.4928], ["Ga", 0.8333, 0.6667, 0.4928], ["Ga", 0.8333, 0.1667, 0.4928], ["N", 0.1667, 0.6667, 0.479], ["N", 0.3333, 1.0, 0.479], ["N", 0.1667, 0.1667, 0.479], ["N", 0.3333, 0.5, 0.479], ["N", 0.5, 0.8333, 0.479], ["N", 0.5, 0.3333, 0.479], ["N", 0.6667, 0.6667, 0.479], ["N", 0.8333, 1.0, 0.479], ["N", 0.6667, 0.1667, 0.479], ["N", 0.8333, 0.5, 0.479], ["N", 0.0, 0.8333, 0.479], ["N", 1.0, 0.3333, 0.479], ["Ga", 0.1667, 0.6667, 0.4369], ["Ga", 0.3333, 1.0, 0.4369], ["Ga", 0.1667, 0.1667, 0.4369], ["Ga", 0.3333, 0.5, 0.4369], ["Ga", 0.5, 0.8333, 0.4369], ["Ga", 0.5, 0.3333, 0.4369], ["Ga", 0.6667, 0.6667, 0.4369], ["Ga", 0.8333, 1.0, 0.4369], ["Ga", 0.6667, 0.1667, 0.4369], ["Ga", 0.8333, 0.5, 0.4369], ["Ga", 0.0, 0.8333, 0.4369], ["Ga", 1.0, 0.3333, 0.4369], ["N", 0.0, 0.5, 0.4231], ["N", 0.1667, 0.8333, 0.4231], ["N", 0.0, 0.0, 0.4231], ["N", 0.1667, 0.3333, 0.4231], ["N", 0.3333, 0.6667, 0.4231], ["N", 0.3333, 0.1667, 0.4231], ["N", 0.5, 0.5, 0.4231], ["N", 0.6667, 0.8333, 0.4231], ["N", 0.5, 0.0, 0.4231], ["N", 0.6667, 0.3333, 0.4231], ["N", 0.8333, 0.6667, 0.4231], ["N", 0.8333, 0.1667, 0.4231], ["Ga", 0.0, 0.5, 0.3809], ["Ga", 0.1667, 0.8333, 0.3809], ["Ga", 0.0, 0.0, 0.3809], ["Ga", 0.1667, 0.3333, 0.3809], ["Ga", 0.3333, 0.6667, 0.3809], ["Ga", 0.3333, 0.1667, 0.3809], ["Ga", 0.5, 0.5, 0.3809], ["Ga", 0.6667, 0.8333, 0.3809], ["Ga", 0.5, 0.0, 0.3809], ["Ga", 0.6667, 0.3333, 0.3809], ["Ga", 0.8333, 0.6667, 0.3809], ["Ga", 0.8333, 0.1667, 0.3809], ["N", 0.1667, 0.6667, 0.3671], ["N", 0.3333, 1.0, 0.3671], ["N", 0.1667, 0.1667, 0.3671], ["N", 0.3333, 0.5, 0.3671], ["N", 0.5, 0.8333, 0.3671], ["N", 0.5, 0.3333, 0.3671], ["N", 0.6667, 0.6667, 0.3671], ["N", 0.8333, 1.0, 0.3671], ["N", 0.6667, 0.1667, 0.3671], ["N", 0.8333, 0.5, 0.3671], ["N", 0.0, 0.8333, 0.3671], ["N", 1.0, 0.3333, 0.3671], ["H", 0.3333, 1.0, 0.3451], ["H", 0.1667, 0.1667, 0.3451], ["H", 0.3333, 0.5, 0.3451], ["H", 0.5, 0.8333, 0.3451], ["H", 0.6667, 0.6667, 0.3451], ["H", 0.6667, 0.1667, 0.3451], ["H", 0.8333, 0.5, 0.3451], ["H", 0.0, 0.8333, 0.3451], ["H", 1.0, 0.3333, 0.3451], ["Ga", 0.9993, 0.5018, 0.9999], ["Ga", 0.1715, 0.8352, 0.0011], ["Ga", 0.0022, 0.9999, 0.0012], ["Ga", 0.1616, 0.3332, 0.9982], ["Ga", 0.3337, 0.6703, 0.0006], ["Ga", 0.3377, 0.1731, 0.0], ["Ga", 0.5027, 0.5035, 0.0012], ["Ga", 0.6776, 0.8389, 0.0001], ["Ga", 0.4972, 0.9969, 0.999], ["Ga", 0.665, 0.3359, 0.0017], ["Ga", 0.8378, 0.6659, 0.9967], ["Ga", 0.8397, 0.1708, 1.0], ["N", 0.1669, 0.667, 0.0148], ["N", 0.3371, 0.0054, 0.0138], ["N", 0.1678, 0.1697, 0.0127], ["N", 0.3316, 0.5002, 0.012], ["N", 0.5064, 0.8345, 0.0132], ["N", 0.501, 0.3375, 0.0162], ["N", 0.6719, 0.6699, 0.0129], ["N", 0.8378, 0.005, 0.0145], ["N", 0.6667, 0.1653, 0.0116], ["N", 0.8327, 0.5009, 0.014], ["N", 0.0027, 0.8324, 0.0136], ["N", 0.0003, 0.3361, 0.0146], ["Ga", 0.1662, 0.6663, 0.0563], ["Ga", 0.334, 0.0011, 0.0559], ["Ga", 0.1671, 0.1675, 0.0554], ["Ga", 0.3327, 0.4996, 0.0553], ["Ga", 0.5013, 0.8335, 0.0556], ["Ga", 0.5, 0.3337, 0.057], ["Ga", 0.6683, 0.6672, 0.0554], ["Ga", 0.8338, 0.0008, 0.0563], ["Ga", 0.6667, 0.1662, 0.0553], ["Ga", 0.8338, 0.501, 0.0557], ["Ga", 0.9999, 0.8323, 0.0556], ["Ga", 0.0002, 0.334, 0.056], ["N", 0.0, 0.5, 0.0698], ["N", 0.1667, 0.8333, 0.0698], ["N", 0.0, 0.0, 0.0698], ["N", 0.1667, 0.3333, 0.0698], ["N", 0.3333, 0.6667, 0.0698], ["N", 0.3333, 0.1667, 0.0698], ["N", 0.5, 0.5, 0.0698], ["N", 0.6667, 0.8333, 0.0698], ["N", 0.5, 0.0, 0.0698], ["N", 0.6667, 0.3333, 0.0698], ["N", 0.8333, 0.6667, 0.0698], ["N", 0.8333, 0.1667, 0.0698], ["Ga", 0.0, 0.5, 0.112], ["Ga", 0.1667, 0.8333, 0.112], ["Ga", 0.0, 0.0, 0.112], ["Ga", 0.1667, 0.3333, 0.112], ["Ga", 0.3333, 0.6667, 0.112], ["Ga", 0.3333, 0.1667, 0.112], ["Ga", 0.5, 0.5, 0.112], ["Ga", 0.6667, 0.8333, 0.112], ["Ga", 0.5, 0.0, 0.112], ["Ga", 0.6667, 0.3333, 0.112], ["Ga", 0.8333, 0.6667, 0.112], ["Ga", 0.8333, 0.1667, 0.112], ["N", 0.1667, 0.6667, 0.1258], ["N", 0.3333, 1.0, 0.1258], ["N", 0.1667, 0.1667, 0.1258], ["N", 0.3333, 0.5, 0.1258], ["N", 0.5, 0.8333, 0.1258], ["N", 0.5, 0.3333, 0.1258], ["N", 0.6667, 0.6667, 0.1258], ["N", 0.8333, 1.0, 0.1258], ["N", 0.6667, 0.1667, 0.1258], ["N", 0.8333, 0.5, 0.1258], ["N", 0.0, 0.8333, 0.1258], ["N", 1.0, 0.3333, 0.1258], ["Ga", 0.1667, 0.6667, 0.168], ["Ga", 0.3333, 1.0, 0.168], ["Ga", 0.1667, 0.1667, 0.168], ["Ga", 0.3333, 0.5, 0.168], ["Ga", 0.5, 0.8333, 0.168], ["Ga", 0.5, 0.3333, 0.168], ["Ga", 0.6667, 0.6667, 0.168], ["Ga", 0.8333, 1.0, 0.168], ["Ga", 0.6667, 0.1667, 0.168], ["Ga", 0.8333, 0.5, 0.168], ["Ga", 0.0, 0.8333, 0.168], ["Ga", 1.0, 0.3333, 0.168], ["N", 0.0, 0.5, 0.1817], ["N", 0.1667, 0.8333, 0.1817], ["N", 0.0, 0.0, 0.1817], ["N", 0.1667, 0.3333, 0.1817], ["N", 0.3333, 0.6667, 0.1817], ["N", 0.3333, 0.1667, 0.1817], ["N", 0.5, 0.5, 0.1817], ["N", 0.6667, 0.8333, 0.1817], ["N", 0.5, 0.0, 0.1817], ["N", 0.6667, 0.3333, 0.1817], ["N", 0.8333, 0.6667, 0.1817], ["N", 0.8333, 0.1667, 0.1817], ["Ga", 0.0, 0.5, 0.2239], ["Ga", 0.1667, 0.8333, 0.2239], ["Ga", 0.0, 0.0, 0.2239], ["Ga", 0.1667, 0.3333, 0.2239], ["Ga", 0.3333, 0.6667, 0.2239], ["Ga", 0.3333, 0.1667, 0.2239], ["Ga", 0.5, 0.5, 0.2239], ["Ga", 0.6667, 0.8333, 0.2239], ["Ga", 0.5, 0.0, 0.2239], ["Ga", 0.6667, 0.3333, 0.2239], ["Ga", 0.8333, 0.6667, 0.2239], ["Ga", 0.8333, 0.1667, 0.2239], ["N", 0.1667, 0.6667, 0.2377], ["N", 0.3333, 1.0, 0.2377], ["N", 0.1667, 0.1667, 0.2377], ["N", 0.3333, 0.5, 0.2377], ["N", 0.5, 0.8333, 0.2377], ["N", 0.5, 0.3333, 0.2377], ["N", 0.6667, 0.6667, 0.2377], ["N", 0.8333, 1.0, 0.2377], ["N", 0.6667, 0.1667, 0.2377], ["N", 0.8333, 0.5, 0.2377], ["N", 0.0, 0.8333, 0.2377], ["N", 1.0, 0.3333, 0.2377], ["H", 0.3333, 1.0, 0.2597], ["H", 0.1667, 0.1667, 0.2597], ["H", 0.3333, 0.5, 0.2597], ["H", 0.5, 0.8333, 0.2597], ["H", 0.6667, 0.6667, 0.2597], ["H", 0.6667, 0.1667, 0.2597], ["H", 0.8333, 0.5, 0.2597], ["H", 0.0, 0.8333, 0.2597], ["H", 1.0, 0.3333, 0.2597], ["O", 0.7463, 0.4196, 0.7567], ["O", 0.3511, 0.9275, 0.6879], ["Y", 0.0376, 0.809, 0.9295], ["O", 0.6518, 0.3591, 0.6449], ["O", 0.4816, 0.5022, 0.641], ["B", 0.6439, 0.4517, 0.7609], ["Y", 0.1799, 0.9274, 0.8474], ["O", 0.9173, 0.431, 0.7023], ["O", 0.7996, 0.5931, 0.8225], ["B", 0.6124, 0.9164, 0.7501], ["O", 0.6692, 0.8677, 0.6422], ["O", 0.9864, 0.9757, 0.9618], ["O", 0.5479, 0.675, 0.6756], ["Y", 0.1226, 0.9027, 0.763], ["O", 0.7675, 0.8607, 0.6856], ["O", 0.6303, 0.8143, 0.7637], ["B", 0.985, 0.2761, 0.9466], ["O", 0.6616, 0.5844, 0.7588], ["O", 0.8347, 0.3892, 0.8689], ["O", 0.4529, 0.2309, 0.7086], ["O", 0.1237, 0.4465, 0.776], ["O", 0.411, 0.5582, 0.9077], ["Y", 0.1571, 0.5529, 0.9296], ["B", 0.8611, 0.904, 0.9478], ["Y", 0.2138, 0.6349, 0.8434], ["B", 0.5211, 0.6393, 0.8387], ["O", 0.5166, 0.4841, 0.9608], ["B", 0.3303, 0.8306, 0.9517], ["O", 0.6807, 0.2195, 0.9134], ["O", 0.5848, 0.2143, 0.8161], ["O", 0.6546, 0.7247, 0.8466], ["O", 0.7268, 0.8597, 0.9598], ["O", 0.0105, 0.0255, 0.7681], ["Y", 0.8106, 0.9223, 0.8698], ["O", 0.3229, 0.7198, 0.8024], ["O", 0.981, 0.3233, 0.9193], ["O", 0.9047, 0.1495, 0.7857], ["O", 0.8834, 0.2915, 0.7424], ["O", 0.2707, 0.8203, 0.8703], ["B", 0.9428, 0.8279, 0.6551], ["O", 0.2025, 0.5113, 0.8832], ["O", 0.4664, 0.9512, 0.9593], ["O", 0.4191, 0.5746, 0.7284], ["O", 0.782, 0.1082, 0.8632], ["O", 0.2952, 0.3354, 0.7723], ["Y", 0.8631, 0.6032, 0.8688], ["O", 0.6054, 0.9108, 0.7202], ["B", 0.3886, 0.2971, 0.7815], ["B", 0.3581, 0.8745, 0.8942], ["B", 0.3145, 0.4929, 0.7098], ["O", 0.3605, 0.2085, 0.8049], ["O", 0.2079, 0.8423, 0.9618], ["B", 0.4233, 0.5687, 0.6588], ["O", 0.3074, 0.1584, 0.6451], ["O", 0.0402, 0.6728, 0.8317], ["Y", 0.0675, 0.2397, 0.7462], ["O", 0.6489, 0.8554, 0.9024], ["B", 0.0432, 0.4192, 0.8009], ["O", 0.4026, 0.6002, 0.8558], ["B", 0.5035, 0.3507, 0.96], ["B", 0.2619, 0.7869, 0.7886], ["Y", 0.1143, 0.1098, 0.6728], ["B", 0.9273, 0.0392, 0.7898], ["Y", 0.4883, 0.0458, 0.7209], ["O", 0.7117, 0.5449, 0.903], ["O", 0.2444, 0.8902, 0.8017], ["B", 0.9349, 0.7428, 0.7046], ["O", 0.0075, 0.5106, 0.6441], ["Y", 0.7389, 0.2261, 0.7831], ["O", 0.486, 0.9834, 0.8925], ["B", 0.8322, 0.3051, 0.7165], ["Y", 0.8372, 0.5051, 0.6667], ["Y", 0.6273, 0.183, 0.8677], ["Y", 0.3567, 0.5646, 0.7747], ["B", 0.6623, 0.7944, 0.666], ["O", 0.6285, 0.3472, 0.9624], ["O", 0.5915, 0.0167, 0.7629], ["O", 0.8519, 0.6707, 0.9576], ["O", 0.9991, 0.8469, 0.6827], ["Y", 0.6448, 0.0199, 0.9273], ["O", 0.2223, 0.8513, 0.644], ["O", 0.8524, 0.2068, 0.6453], ["O", 0.4795, 0.9864, 0.645], ["O", 0.8603, 0.1749, 0.9593], ["Y", 0.7306, 0.725, 0.7989], ["O", 0.0897, 0.4129, 0.8279], ["B", 0.3454, 0.5532, 0.8839], ["O", 0.0058, 0.6195, 0.9081], ["O", 0.8666, 0.699, 0.6428], ["Y", 0.9848, 0.5449, 0.7528], ["O", 0.9232, 0.4237, 0.7967], ["O", 0.1168, 0.3366, 0.9592], ["O", 0.8755, 0.9442, 0.8118], ["O", 0.1782, 0.4398, 0.7168], ["O", 0.3771, 0.2333, 0.9622], ["O", 0.1842, 0.0243, 0.9013], ["O", 0.5151, 0.3404, 0.7682], ["O", 0.8017, 0.6353, 0.7002], ["Y", 0.6316, 0.663, 0.9245], ["Y", 0.9712, 0.3031, 0.8708], ["B", 0.3271, 0.1638, 0.7232], ["O", 0.9756, 0.1736, 0.6959], ["Y", 0.6452, 0.7095, 0.7215], ["O", 0.3209, 0.6979, 0.9617], ["O", 0.343, 0.4584, 0.6824], ["O", 0.9775, 0.95, 0.6411], ["O", 0.9844, 0.4953, 0.961], ["O", 0.3955, 0.1216, 0.8483], ["B", 0.3481, 0.9201, 0.6587], ["B", 0.4498, 0.182, 0.8222], ["B", 0.1131, 0.0784, 0.8929], ["O", 0.0095, 0.7505, 0.7279], ["O", 0.8702, 0.8682, 0.92], ["O", 0.4977, 0.5928, 0.8107], ["O", 0.3157, 0.0656, 0.7429], ["O", 0.1391, 0.2779, 0.643], ["O", 0.3347, 0.6117, 0.646], ["O", 0.0455, 0.132, 0.8819], ["B", 0.9332, 0.6488, 0.8123], ["O", 0.3014, 0.8032, 0.92], ["O", 0.7096, 0.2037, 0.7046], ["Y", 0.7584, 0.0598, 0.6786], ["O", 0.9559, 0.7017, 0.7849], ["Y", 0.4652, 0.3286, 0.6668], ["Y", 0.0734, 0.388, 0.6709], ["Y", 0.8051, 0.4338, 0.9286], ["O", 0.9706, 0.8406, 0.8661], ["O", 0.2088, 0.7436, 0.7613], ["O", 0.2163, 0.1805, 0.716]]}, "structure_after_r2scan": {"lattice_angstrom": [[9.567, 5.524, 0.0], [-9.567, 5.524, 0.0], [0.0, 0.0, 46.391]], "sites_fractional": [["Ga", 0.0028, 0.5013, 0.6049], ["Ga", 0.1795, 0.8358, 0.6059], ["Ga", 0.9967, 0.9936, 0.6015], ["Ga", 0.1634, 0.3252, 0.6048], ["Ga", 0.332, 0.6578, 0.6075], ["Ga", 0.3266, 0.1615, 0.6054], ["Ga", 0.4968, 0.5001, 0.6023], ["Ga", 0.6649, 0.8371, 0.603], ["Ga", 0.4983, 0.9986, 0.6055], ["Ga", 0.6625, 0.3316, 0.6053], ["Ga", 0.8376, 0.6704, 0.6022], ["Ga", 0.8368, 0.1739, 0.6064], ["N", 0.171, 0.666, 0.5918], ["N", 0.3366, 0.0038, 0.5903], ["N", 0.163, 0.1606, 0.59], ["N", 0.328, 0.4939, 0.5901], ["N", 0.4941, 0.8287, 0.5914], ["N", 0.4959, 0.3308, 0.5913], ["N", 0.6684, 0.6694, 0.591], ["N", 0.8334, 0.0036, 0.5908], ["N", 0.666, 0.1667, 0.592], ["N", 0.8321, 0.4991, 0.5916], ["N", 0.0083, 0.8316, 0.5901], ["N", 0.0021, 0.3355, 0.5907], ["Ga", 0.1679, 0.6668, 0.5496], ["Ga", 0.3338, 0.0007, 0.5489], ["Ga", 0.1672, 0.1668, 0.5484], ["Ga", 0.3316, 0.4995, 0.5487], ["Ga", 0.4977, 0.8323, 0.5493], ["Ga", 0.4991, 0.3321, 0.5491], ["Ga", 0.6668, 0.6672, 0.5485], ["Ga", 0.8333, 0.0016, 0.5487], ["Ga", 0.6665, 0.1663, 0.5496], ["Ga", 0.8333, 0.4991, 0.549], ["Ga", 0.0025, 0.8333, 0.5483], ["Ga", 0.0004, 0.3336, 0.5491], ["N", 0.0, 0.5, 0.535], ["N", 0.1667, 0.8333, 0.535], ["N", 0.0, 0.0, 0.535], ["N", 0.1667, 0.3333, 0.535], ["N", 0.3333, 0.6667, 0.535], ["N", 0.3333, 0.1667, 0.535], ["N", 0.5, 0.5, 0.535], ["N", 0.6667, 0.8333, 0.535], ["N", 0.5, 0.0, 0.535], ["N", 0.6667, 0.3333, 0.535], ["N", 0.8333, 0.6667, 0.535], ["N", 0.8333, 0.1667, 0.535], ["Ga", 0.0, 0.5, 0.4928], ["Ga", 0.1667, 0.8333, 0.4928], ["Ga", 0.0, 0.0, 0.4928], ["Ga", 0.1667, 0.3333, 0.4928], ["Ga", 0.3333, 0.6667, 0.4928], ["Ga", 0.3333, 0.1667, 0.4928], ["Ga", 0.5, 0.5, 0.4928], ["Ga", 0.6667, 0.8333, 0.4928], ["Ga", 0.5, 0.0, 0.4928], ["Ga", 0.6667, 0.3333, 0.4928], ["Ga", 0.8333, 0.6667, 0.4928], ["Ga", 0.8333, 0.1667, 0.4928], ["N", 0.1667, 0.6667, 0.479], ["N", 0.3333, 1.0, 0.479], ["N", 0.1667, 0.1667, 0.479], ["N", 0.3333, 0.5, 0.479], ["N", 0.5, 0.8333, 0.479], ["N", 0.5, 0.3333, 0.479], ["N", 0.6667, 0.6667, 0.479], ["N", 0.8333, 1.0, 0.479], ["N", 0.6667, 0.1667, 0.479], ["N", 0.8333, 0.5, 0.479], ["N", 0.0, 0.8333, 0.479], ["N", 1.0, 0.3333, 0.479], ["Ga", 0.1667, 0.6667, 0.4369], ["Ga", 0.3333, 1.0, 0.4369], ["Ga", 0.1667, 0.1667, 0.4369], ["Ga", 0.3333, 0.5, 0.4369], ["Ga", 0.5, 0.8333, 0.4369], ["Ga", 0.5, 0.3333, 0.4369], ["Ga", 0.6667, 0.6667, 0.4369], ["Ga", 0.8333, 1.0, 0.4369], ["Ga", 0.6667, 0.1667, 0.4369], ["Ga", 0.8333, 0.5, 0.4369], ["Ga", 0.0, 0.8333, 0.4369], ["Ga", 1.0, 0.3333, 0.4369], ["N", 0.0, 0.5, 0.4231], ["N", 0.1667, 0.8333, 0.4231], ["N", 0.0, 0.0, 0.4231], ["N", 0.1667, 0.3333, 0.4231], ["N", 0.3333, 0.6667, 0.4231], ["N", 0.3333, 0.1667, 0.4231], ["N", 0.5, 0.5, 0.4231], ["N", 0.6667, 0.8333, 0.4231], ["N", 0.5, 0.0, 0.4231], ["N", 0.6667, 0.3333, 0.4231], ["N", 0.8333, 0.6667, 0.4231], ["N", 0.8333, 0.1667, 0.4231], ["Ga", 0.0, 0.5, 0.3809], ["Ga", 0.1667, 0.8333, 0.3809], ["Ga", 0.0, 0.0, 0.3809], ["Ga", 0.1667, 0.3333, 0.3809], ["Ga", 0.3333, 0.6667, 0.3809], ["Ga", 0.3333, 0.1667, 0.3809], ["Ga", 0.5, 0.5, 0.3809], ["Ga", 0.6667, 0.8333, 0.3809], ["Ga", 0.5, 0.0, 0.3809], ["Ga", 0.6667, 0.3333, 0.3809], ["Ga", 0.8333, 0.6667, 0.3809], ["Ga", 0.8333, 0.1667, 0.3809], ["N", 0.1667, 0.6667, 0.3671], ["N", 0.3333, 1.0, 0.3671], ["N", 0.1667, 0.1667, 0.3671], ["N", 0.3333, 0.5, 0.3671], ["N", 0.5, 0.8333, 0.3671], ["N", 0.5, 0.3333, 0.3671], ["N", 0.6667, 0.6667, 0.3671], ["N", 0.8333, 1.0, 0.3671], ["N", 0.6667, 0.1667, 0.3671], ["N", 0.8333, 0.5, 0.3671], ["N", 0.0, 0.8333, 0.3671], ["N", 1.0, 0.3333, 0.3671], ["H", 0.3333, 1.0, 0.3451], ["H", 0.1667, 0.1667, 0.3451], ["H", 0.3333, 0.5, 0.3451], ["H", 0.5, 0.8333, 0.3451], ["H", 0.6667, 0.6667, 0.3451], ["H", 0.6667, 0.1667, 0.3451], ["H", 0.8333, 0.5, 0.3451], ["H", 0.0, 0.8333, 0.3451], ["H", 1.0, 0.3333, 0.3451], ["Ga", 0.9977, 0.5009, 0.0001], ["Ga", 0.1695, 0.8338, 0.0015], ["Ga", 0.0001, 0.9987, 0.0014], ["Ga", 0.1597, 0.3321, 0.9983], ["Ga", 0.332, 0.6692, 0.0009], ["Ga", 0.3361, 0.1719, 0.0001], ["Ga", 0.501, 0.5022, 0.0012], ["Ga", 0.6753, 0.838, 0.0003], ["Ga", 0.4951, 0.9959, 0.999], ["Ga", 0.6641, 0.3353, 0.0017], ["Ga", 0.8358, 0.665, 0.9972], ["Ga", 0.838, 0.1695, 0.0002], ["N", 0.1654, 0.6661, 0.0151], ["N", 0.3355, 0.0045, 0.0139], ["N", 0.1666, 0.1688, 0.0127], ["N", 0.3302, 0.4991, 0.0122], ["N", 0.5049, 0.8341, 0.0134], ["N", 0.4998, 0.3365, 0.0162], ["N", 0.6699, 0.669, 0.013], ["N", 0.836, 0.0038, 0.0147], ["N", 0.6651, 0.1644, 0.0117], ["N", 0.8314, 0.5001, 0.0142], ["N", 0.0014, 0.8319, 0.0138], ["N", 0.9989, 0.335, 0.0147], ["Ga", 0.1658, 0.6661, 0.0564], ["Ga", 0.3339, 0.001, 0.0559], ["Ga", 0.1669, 0.1675, 0.0554], ["Ga", 0.3323, 0.4994, 0.0553], ["Ga", 0.5011, 0.8336, 0.0557], ["Ga", 0.4999, 0.3337, 0.0569], ["Ga", 0.668, 0.667, 0.0555], ["Ga", 0.8336, 0.0007, 0.0564], ["Ga", 0.6664, 0.166, 0.0552], ["Ga", 0.8335, 0.5009, 0.0558], ["Ga", 0.9997, 0.8322, 0.0557], ["Ga", 0.0, 0.3339, 0.0561], ["N", 0.0, 0.5, 0.0698], ["N", 0.1667, 0.8333, 0.0698], ["N", 0.0, 0.0, 0.0698], ["N", 0.1667, 0.3333, 0.0698], ["N", 0.3333, 0.6667, 0.0698], ["N", 0.3333, 0.1667, 0.0698], ["N", 0.5, 0.5, 0.0698], ["N", 0.6667, 0.8333, 0.0698], ["N", 0.5, 0.0, 0.0698], ["N", 0.6667, 0.3333, 0.0698], ["N", 0.8333, 0.6667, 0.0698], ["N", 0.8333, 0.1667, 0.0698], ["Ga", 0.0, 0.5, 0.112], ["Ga", 0.1667, 0.8333, 0.112], ["Ga", 0.0, 0.0, 0.112], ["Ga", 0.1667, 0.3333, 0.112], ["Ga", 0.3333, 0.6667, 0.112], ["Ga", 0.3333, 0.1667, 0.112], ["Ga", 0.5, 0.5, 0.112], ["Ga", 0.6667, 0.8333, 0.112], ["Ga", 0.5, 0.0, 0.112], ["Ga", 0.6667, 0.3333, 0.112], ["Ga", 0.8333, 0.6667, 0.112], ["Ga", 0.8333, 0.1667, 0.112], ["N", 0.1667, 0.6667, 0.1258], ["N", 0.3333, 1.0, 0.1258], ["N", 0.1667, 0.1667, 0.1258], ["N", 0.3333, 0.5, 0.1258], ["N", 0.5, 0.8333, 0.1258], ["N", 0.5, 0.3333, 0.1258], ["N", 0.6667, 0.6667, 0.1258], ["N", 0.8333, 1.0, 0.1258], ["N", 0.6667, 0.1667, 0.1258], ["N", 0.8333, 0.5, 0.1258], ["N", 0.0, 0.8333, 0.1258], ["N", 1.0, 0.3333, 0.1258], ["Ga", 0.1667, 0.6667, 0.168], ["Ga", 0.3333, 1.0, 0.168], ["Ga", 0.1667, 0.1667, 0.168], ["Ga", 0.3333, 0.5, 0.168], ["Ga", 0.5, 0.8333, 0.168], ["Ga", 0.5, 0.3333, 0.168], ["Ga", 0.6667, 0.6667, 0.168], ["Ga", 0.8333, 1.0, 0.168], ["Ga", 0.6667, 0.1667, 0.168], ["Ga", 0.8333, 0.5, 0.168], ["Ga", 0.0, 0.8333, 0.168], ["Ga", 1.0, 0.3333, 0.168], ["N", 0.0, 0.5, 0.1817], ["N", 0.1667, 0.8333, 0.1817], ["N", 0.0, 0.0, 0.1817], ["N", 0.1667, 0.3333, 0.1817], ["N", 0.3333, 0.6667, 0.1817], ["N", 0.3333, 0.1667, 0.1817], ["N", 0.5, 0.5, 0.1817], ["N", 0.6667, 0.8333, 0.1817], ["N", 0.5, 0.0, 0.1817], ["N", 0.6667, 0.3333, 0.1817], ["N", 0.8333, 0.6667, 0.1817], ["N", 0.8333, 0.1667, 0.1817], ["Ga", 0.0, 0.5, 0.2239], ["Ga", 0.1667, 0.8333, 0.2239], ["Ga", 0.0, 0.0, 0.2239], ["Ga", 0.1667, 0.3333, 0.2239], ["Ga", 0.3333, 0.6667, 0.2239], ["Ga", 0.3333, 0.1667, 0.2239], ["Ga", 0.5, 0.5, 0.2239], ["Ga", 0.6667, 0.8333, 0.2239], ["Ga", 0.5, 0.0, 0.2239], ["Ga", 0.6667, 0.3333, 0.2239], ["Ga", 0.8333, 0.6667, 0.2239], ["Ga", 0.8333, 0.1667, 0.2239], ["N", 0.1667, 0.6667, 0.2377], ["N", 0.3333, 1.0, 0.2377], ["N", 0.1667, 0.1667, 0.2377], ["N", 0.3333, 0.5, 0.2377], ["N", 0.5, 0.8333, 0.2377], ["N", 0.5, 0.3333, 0.2377], ["N", 0.6667, 0.6667, 0.2377], ["N", 0.8333, 1.0, 0.2377], ["N", 0.6667, 0.1667, 0.2377], ["N", 0.8333, 0.5, 0.2377], ["N", 0.0, 0.8333, 0.2377], ["N", 1.0, 0.3333, 0.2377], ["H", 0.3333, 1.0, 0.2597], ["H", 0.1667, 0.1667, 0.2597], ["H", 0.3333, 0.5, 0.2597], ["H", 0.5, 0.8333, 0.2597], ["H", 0.6667, 0.6667, 0.2597], ["H", 0.6667, 0.1667, 0.2597], ["H", 0.8333, 0.5, 0.2597], ["H", 0.0, 0.8333, 0.2597], ["H", 1.0, 0.3333, 0.2597], ["O", 0.7453, 0.4243, 0.7558], ["O", 0.3593, 0.9371, 0.688], ["Y", 0.0325, 0.804, 0.9301], ["O", 0.6507, 0.3598, 0.645], ["O", 0.4785, 0.5002, 0.6417], ["B", 0.6414, 0.4528, 0.7617], ["Y", 0.1738, 0.9225, 0.8481], ["O", 0.9182, 0.4362, 0.7037], ["O", 0.7932, 0.5862, 0.8231], ["B", 0.6135, 0.9232, 0.751], ["O", 0.6666, 0.8671, 0.6422], ["O", 0.9816, 0.9735, 0.9621], ["O", 0.5429, 0.6764, 0.6761], ["Y", 0.1166, 0.904, 0.7644], ["O", 0.7626, 0.864, 0.6861], ["O", 0.6359, 0.8233, 0.7643], ["B", 0.9813, 0.2735, 0.947], ["O", 0.6528, 0.5827, 0.7595], ["O", 0.8288, 0.3841, 0.87], ["O", 0.4385, 0.2332, 0.7098], ["O", 0.12, 0.438, 0.7766], ["O", 0.4042, 0.5523, 0.9086], ["Y", 0.1545, 0.5494, 0.93], ["B", 0.8566, 0.9013, 0.9481], ["Y", 0.2076, 0.6298, 0.8441], ["B", 0.5171, 0.6336, 0.8395], ["O", 0.5128, 0.4805, 0.961], ["B", 0.3257, 0.8268, 0.9521], ["O", 0.6762, 0.2127, 0.9144], ["O", 0.5796, 0.2076, 0.8179], ["O", 0.6511, 0.7157, 0.8478], ["O", 0.7219, 0.8577, 0.9599], ["O", 0.9984, 0.0217, 0.7701], ["Y", 0.8037, 0.9163, 0.8704], ["O", 0.3135, 0.7127, 0.8028], ["O", 0.9766, 0.3211, 0.9198], ["O", 0.8977, 0.1511, 0.7876], ["O", 0.8762, 0.2883, 0.7427], ["O", 0.2649, 0.8158, 0.871], ["B", 0.9408, 0.8266, 0.6553], ["O", 0.1978, 0.5067, 0.8836], ["O", 0.4621, 0.9477, 0.9595], ["O", 0.4166, 0.5756, 0.7294], ["O", 0.7758, 0.1027, 0.8652], ["O", 0.2974, 0.3306, 0.7728], ["Y", 0.8561, 0.5981, 0.8693], ["O", 0.6028, 0.9164, 0.721], ["B", 0.389, 0.2926, 0.7831], ["B", 0.3526, 0.8692, 0.8947], ["B", 0.3123, 0.4921, 0.7109], ["O", 0.3558, 0.2013, 0.8062], ["O", 0.2031, 0.8379, 0.9621], ["B", 0.4197, 0.5667, 0.6595], ["O", 0.3041, 0.1593, 0.6455], ["O", 0.0352, 0.6702, 0.8324], ["Y", 0.0577, 0.2361, 0.7471], ["O", 0.6403, 0.8455, 0.9025], ["B", 0.0387, 0.4164, 0.8011], ["O", 0.3982, 0.5947, 0.8565], ["B", 0.5022, 0.3479, 0.9601], ["B", 0.2551, 0.7836, 0.7893], ["Y", 0.1073, 0.1108, 0.6735], ["B", 0.9165, 0.0384, 0.7918], ["Y", 0.4863, 0.0526, 0.7223], ["O", 0.7074, 0.5399, 0.904], ["O", 0.2411, 0.8887, 0.8026], ["B", 0.9272, 0.7424, 0.7052], ["O", 0.0034, 0.5097, 0.6446], ["Y", 0.7332, 0.2307, 0.7842], ["O", 0.481, 0.9769, 0.893], ["B", 0.8289, 0.3084, 0.7171], ["Y", 0.834, 0.5039, 0.6676], ["Y", 0.6215, 0.1771, 0.8689], ["Y", 0.3512, 0.5558, 0.7757], ["B", 0.6579, 0.7955, 0.6664], ["O", 0.6287, 0.3475, 0.9625], ["O", 0.5909, 0.0225, 0.7639], ["O", 0.849, 0.6701, 0.9582], ["O", 0.9938, 0.8444, 0.6832], ["Y", 0.6402, 0.0126, 0.9274], ["O", 0.2283, 0.8531, 0.6441], ["O", 0.847, 0.2063, 0.6451], ["O", 0.4851, 0.9945, 0.6449], ["O", 0.8571, 0.1722, 0.9597], ["Y", 0.7286, 0.724, 0.7998], ["O", 0.0815, 0.409, 0.8284], ["B", 0.3407, 0.5481, 0.8845], ["O", 0.0025, 0.6161, 0.9081], ["O", 0.8657, 0.6978, 0.6429], ["Y", 0.9817, 0.548, 0.7528], ["O", 0.9227, 0.4283, 0.7962], ["O", 0.1137, 0.3337, 0.9594], ["O", 0.8635, 0.944, 0.8139], ["O", 0.176, 0.4381, 0.718], ["O", 0.3772, 0.2288, 0.9622], ["O", 0.1752, 0.0164, 0.9017], ["O", 0.5202, 0.3383, 0.7716], ["O", 0.7942, 0.6344, 0.7005], ["Y", 0.6264, 0.6575, 0.9249], ["Y", 0.9657, 0.2976, 0.8715], ["B", 0.3145, 0.1602, 0.7248], ["O", 0.9688, 0.176, 0.6957], ["Y", 0.6415, 0.7145, 0.7225], ["O", 0.3173, 0.6942, 0.9621], ["O", 0.34, 0.4571, 0.6834], ["O", 0.9771, 0.9493, 0.6413], ["O", 0.9815, 0.4923, 0.9613], ["O", 0.3895, 0.1149, 0.8499], ["B", 0.3539, 0.9264, 0.6588], ["B", 0.4443, 0.1748, 0.8238], ["B", 0.1054, 0.0728, 0.894], ["O", 0.0002, 0.7528, 0.7291], ["O", 0.8662, 0.8657, 0.9202], ["O", 0.4947, 0.5914, 0.8113], ["O", 0.3117, 0.0658, 0.7446], ["O", 0.1342, 0.2782, 0.6434], ["O", 0.3288, 0.6067, 0.6464], ["O", 0.0389, 0.1281, 0.8832], ["B", 0.9278, 0.6469, 0.8132], ["O", 0.2961, 0.7983, 0.9205], ["O", 0.7051, 0.2123, 0.7044], ["Y", 0.7498, 0.0623, 0.6785], ["O", 0.9495, 0.7067, 0.7863], ["Y", 0.4641, 0.3261, 0.6673], ["Y", 0.0746, 0.3923, 0.6716], ["Y", 0.8025, 0.4271, 0.9285], ["O", 0.9632, 0.8361, 0.866], ["O", 0.199, 0.7413, 0.7622], ["O", 0.1973, 0.1668, 0.718]]}, "definitions": "The barrier for holes is the channel's valence edge less the insulator's, and that for electrons is the insulator's conduction edge less the channel's. By our own rule, the glass's valence edge passes over one filled level for every 20 anions, which in oxides usually puts it 0.2 to 0.7 eV under the highest, and with nitrogen can put it further. Its conduction edge passes over up to as many empty levels that are spread over fewer than ten atoms.", "run_times": ["r²SCAN and HSE06 on the channel's crystal (4 atoms): 11 s on 16 vCPUs (Intel Xeon).", "melt, quench and vibrations of the glass with PET-MAD, 6 runs (110 atoms): 955 to 2,350 s each on 4 vCPUs (AMD EPYC, Intel Xeon).", "r²SCAN relaxation of the glass in the DFT code, 6 runs (110 atoms): 108 to 601 s each on 16 vCPUs (AMD EPYC, Intel Xeon).", "levels of the glass in the DFT code, once with HSE06 and twice with dielectric-dependent PBE0, 6 runs (110 atoms): 161 to 484 s each on 16 vCPUs (AMD EPYC, Intel Xeon).", "melt and quench of the insulator on the channel with PET-MAD, 10 runs (297 atoms): 706 to 1,628 s each on 16 vCPUs (AMD EPYC, Intel Xeon).", "r²SCAN relaxation of the stack in the DFT code, 10 runs (387 atoms): 352 to 535 s each on 16 vCPUs (AMD EPYC, Intel Xeon)."]}